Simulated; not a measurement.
{"film": "amorphous In–Ga–Zn oxide (In:Ga:Zn = 1:4:1)", "defect": "one added H", "method": "Plane-wave PAW DFT in VASP 6.6.1, with the potentials In_d, Ga_d_GW, Zn, O and H, at 450 eV, in a periodic amorphous cell of about 72 metal atoms, made self-consistent at the one k-point (¼, ¼, ¼). Each run begins with a rough one in PBEsol, which in a charged cell gives a BRMIX warning, as it starts from neutral atoms. Every run is a single point at a structure that r²SCAN relaxed in our DFT code, in a cell that a learned potential had quenched. A defect's structure is a minimum from a search about one site. It needn't be the lowest there, nor its charge the stable one. The cell has one defect for about 100 O, and a uniform background cancels any charge. Its O are matched to the perfect film's by the least movement, which also names any vacant site, and a distance from the defect is from the nearest of that site and its H. r²SCAN and LAK are meta-GGAs, and HSE06 is a screened hybrid. A shift is a core electron's binding energy, as XPS sees it, less its element's mean in the perfect cell. An initial-state shift has no hole, and is that of the depth of r²SCAN's 1s level, for the metals too. A shift with the hole comes from the cost in total energy of taking an electron from one atom's O 1s, In 3d, Ga 2p or Zn 2p shell and out of the cell, while the valence electrons relax, without spin, and the atoms and the other core electrons are held. That cost less the 1s level's depth is set against its mean over eight O, or two atoms of that metal, drawn at random from the perfect cell, and the difference is added to the initial-state shift. A defect's cell is aligned with the perfect one on the levels of the half of the atoms that lie furthest from the defect. The atoms described are any hydroxyl's O, the nearest metal to any H on metal and, where electrons are trapped, the nearby metal or pair of metals whose spheres gain most s electrons in r²SCAN. Beside an H, those must also match the metals that hold the electrons in our DFT code. If that leaves no O or no metal, the most changed one is added, which is that within 4 Å whose 1s level the defect moves most, up or down. In, Ga and Zn count as bonded to O within 2.65, 2.35 and 2.5 Å, and to H within 2.45, 2.2 and 2.25, and H to O within 1.3.", "film's_making": "The film is modelled by 8 cubic, periodic and stoichiometric cells of 174 atoms, with no surface and no hydrogen of their own. A learned potential cooled each from a melt, at 10 K/ps from 1,900 to 700 K, at no pressure. r²SCAN relaxed the cells to zero pressure, though a cube keeps a shear stress of about 1 GPa, and aged them: it put a vacancy (neutral, and +2) or a proton at each O, or a hydride beside each metal atom, relaxed, undid that and relaxed again, and kept any form that was over 0.04 eV lower with no O–O or metal–metal bond. A wider search can still find lower ones. A sputtered or ALD film isn't made so, and its structure may differ.", "known_errors": "An initial-state shift can have the wrong sign beside a defect: in our first 450 or so defects, r²SCAN's hole added 0.4 to 1.0 eV at a hydroxyl, and took 0.3 to 1.0 eV from a metal with trapped electrons, 0.2 ± 0.1 from a hydride's metal and 0.1 ± 0.2 from an O beside a vacancy. Beside a charged defect that was alone, with no free carriers, the shifts would be roughly 0.2 eV higher for each positive charge and lower for each negative one, which can be 100% of them, and that isn't added. The few drawn atoms leave the zero of the shifts with a hole unsure by about 0.04 eV, or 8% of a shift of 0.5 eV. In five defects' cells, a cutoff of 600 eV or four k-points moved r²SCAN's shifts by at most 0.01 eV, or 2% of their mean size. Between gases, such shifts were within about 5% of those of PySCF with all electrons, though each metal had only two or three gases. No larger cell was tried, and no second code has repeated a film.", "lab_check": "Against hydroxyls' measured O 1s shifts in eight crystalline hydroxides and oxyhydroxides, r²SCAN's were 14% (0.16 eV) off on average, mostly too small, which passes our bar of 25%. LAK's and HSE06's were 12% off. In amorphous InGaZnO₄, ZnGa₂O₄ and ZnAl₂O₄, seven separations of O 1s from a metal's line, less the same in that metal's own oxide, were 92% (0.23 eV) off in r²SCAN, which misses that bar, though the sources themselves scatter by 0.1 to 0.3 eV. The shifts of metal–metal bonds in GaSe and InSe had the right sign and were 33% too small, but are too few for a test. No shift at a vacancy or a hydride was checked.", "series": "XPS shifts: added H atoms in amorphous In–Ga–Zn oxide (In:Ga:Zn = 1:4:1)", "cell": {"name": "cell 5, site 136", "atoms_with_no_defect": "In12 Ga48 Zn12 O102", "side_Å": 12.86, "film's_density_g/cm³": 5.53}, "charge": "−1", "hydrogen_is": "H on metal", "atoms_within_4_Å_of_the_defect_or_described_below,_by_their_numbers_in_this_cell,_xyz_in_Å": "H 174: 0.00 0.00 0.00; Ga 28: -0.70 1.24 0.85; Ga 50: 0.69 -1.51 -0.59; O 103: -1.82 -0.38 1.31; O 105: 0.63 2.15 -0.43; O 112: 1.35 -1.59 1.24; O 98: 1.79 -0.46 -1.66; O 132: -0.96 -1.92 -1.35; Ga 22: 1.06 1.28 -2.05; Zn 69: -0.52 -1.47 2.23; In 10: -2.76 -1.27 -0.60; O 115: -2.12 2.26 0.14; O 99: -0.45 0.69 -2.99; O 136: 2.33 1.31 1.80; O 101: -0.21 2.11 2.45; Ga 27: 2.84 -0.45 1.62; Ga 41: 2.24 2.53 0.42; O 173: 1.05 -3.46 -0.89; O 130: -0.62 -3.44 1.85", "about_this_form": ["This form came from a search for H on metal, which usually isn't the lowest at this charge: in r²SCAN a hydroxyl beside a metal–metal bond is often lower."], "atoms": [{"line": "O 1s of atom 105", "is": "the most changed O within 4 Å", "neighbours_(and_how_many_O_each_metal_has)": "Ga at 1.86 Å (4 O), Ga at 1.89 Å (4 O), Ga at 2.06 Å (4 O); H at 2.28 Å", "from_the_defect_Å": 2.28, "in_the_perfect_film": "Ga at 1.89 Å (4 O), Ga at 1.90 Å (4 O), Ga at 1.90 Å (4 O)", "moved_from_there_Å": 0.35, "initial-state_shift_in_r²SCAN_eV": -0.18, "of_which_the_change_from_the_perfect_film_eV": -0.53, "shift_with_the_hole_eV": {"r²SCAN": -0.18, "LAK": -0.19, "HSE06": -0.18}}, {"line": "Ga 2p of atom 28", "is": "the nearest metal to an H on metal", "neighbours": "O at 1.88, 1.89, 2.02 and 2.06 Å; H at 1.66 Å; nearest metal Zn at 3.04 Å", "from_the_defect_Å": 1.66, "in_the_perfect_film": "O at 1.84, 1.85, 1.87 and 1.89 Å; nearest metal Ga at 3.12 Å", "moved_from_there_Å": 0.22, "initial-state_shift_in_r²SCAN_eV": 0.22, "of_which_the_change_from_the_perfect_film_eV": 0.06, "shift_with_the_hole_eV": {"r²SCAN": -0.04, "LAK": -0.01, "HSE06": -0.03}}], "other_atoms_within_4_Å": {"columns": "the atom (and its neighbours), its distance from the defect in Å, its initial-state shift in r²SCAN, and the change in that from the perfect film, in eV", "rows": ["Ga 50 (4 O and 1 H, was 4 O) 1.76 0.22 -0.12", "O 103 (InGaZn2, was InGaZn) 2.27 -0.05 -0.23", "O 112 (InGa2Zn) 2.43 0.41 0.00", "O 98 (Ga3) 2.48 0.21 -0.08", "O 132 (In2Ga) 2.53 -0.20 -0.08", "Ga 22 (4 O) 2.64 0.20 -0.08", "Zn 69 (4 O) 2.72 0.24 0.08", "In 10 (5 O) 3.10 0.27 -0.04", "O 115 (Ga3) 3.10 0.45 -0.05", "O 99 (Ga3) 3.10 0.18 -0.04", "O 136 (InGa2) 3.22 -0.02 0.01", "O 101 (In2Ga) 3.24 -0.20 -0.15", "Ga 27 (4 O) 3.30 0.01 0.02", "Ga 41 (4 O) 3.40 -0.23 -0.17", "O 173 (In2Ga2) 3.73 0.23 -0.09", "O 130 (In2GaZn, was InGaZn) 3.95 0.23 0.25"]}, "initial-state_shifts_in_r²SCAN_of_the_cell's_102_O": {"mean_change_from_the_perfect_film_of_the_11_within_4_Å_eV": -0.09, "greatest_eV": {"here": 1.21, "at_the_same_sites_in_the_perfect_film": 1.21}, "number_over_+0.8_eV": {"here": 3, "at_the_same_sites_in_the_perfect_film": 3}}, "rough_addition_to_the_shifts_beside_the_defect_if_it_were_alone,_with_no_background_or_free_carriers,_as_a_point_charge_in_the_film's_calculated_static_permittivity_eV": -0.22, "mean_seconds_for_one_hole_on_16_vCPUs,_with_the_last_two_starting_from_r²SCAN's_orbitals": {"the start in PBEsol": 286, "r²SCAN": 533, "LAK": 498, "HSE06": 3056}, "run_times": ["r²SCAN ground state, with core levels and field gradients, in VASP, 2 runs (174 to 175 atoms): 490 to 794 s each on 16 vCPUs (Intel Xeon).", "single points with a core hole in r²SCAN, then LAK, then HSE06, in VASP, 2 runs (175 atoms): 3,844 to 4,907 s each on 16 vCPUs (AMD EPYC, Intel Xeon).", "LAK ground state, with core levels and field gradients, in VASP (175 atoms): 893 s on 16 vCPUs (Intel Xeon).", "HSE06 ground state, with core levels and field gradients, in VASP (175 atoms): 5,986 s on 16 vCPUs (Intel Xeon)."]}